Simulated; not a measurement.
{"formula": "Ga2S3", "space_group": "P6_1", "property": "point defect", "of": {"defect": "Sn on Ga's site", "site": ["Ga", "6a", 0.0055, 0.3316, 0]}, "method": {"name": "DD-RSH-CAM supercell at one k-point, with the atoms held where r²SCAN left them after a search in PBEsol, and corrected for its size", "program": "VASP 6.6.1, with our DFT code for the band gap and the permittivities, and pydefect 0.10.1 for the correction", "known_error": "Seventeen donors' levels were 0.19 eV from measured ones on average, but the six deeper than 0.1 eV were 0.4 off and the worst 1.7."}, "notes": ["Only the nearest neighbours are listed, so longer bonds may be left out.", "The remaining notes are on the crystal's structure and ground state.", "The gap in r²SCAN is typically 20 to 30% too narrow, by our tests."], "values": {"host_band_gap_eV": 3.51, "stable_charges": [1, -1], "further_charges_may_be_stable": true, "transition_levels": [{"charges": "+1/-1", "above_valence_band_eV": 2.2, "below_conduction_band_eV": 1.31}]}, "structure": {"cell": {"a": 6.477, "c": 18.14}, "sites": [["Ga", "6a", 0.0055, 0.3316, 0], ["Ga", "6a", 0.0183, 0.364, 0.6636], ["S", "6a", 0.0014, 0.3457, 0.872], ["S", "6a", 0.0149, 0.3337, 0.5363], ["S", "6a", 0.0138, 0.6744, 0.7113]], "relaxed_in": "r²SCAN", "starting_structure": "a calculated one from the Materials Cloud three-dimensional crystals database, as copied in the data set Massive Atomic Diversity"}, "ground_state": {"method": "r²SCAN", "program": "our DFT code", "energy_above_hull_meV_per_atom": 0, "magnetic_order": "none"}, "notes_on_the_results": {"notes": ["Charges from +1 to −1 were calculated, in a supercell of 90 atoms whose images lie 11.2 Å apart. There, at one mean-value k-point, away from Γ, VASP relaxed 13 defect structures with PBEsol, and then, with r²SCAN, the best at each charge that the defect held. A relaxation stops, often at its first step in the second functional, once it is predicted to gain under 4 meV more in the first or 8 meV in the second, and that gain is counted. One that runs out of steps may have up to 50 meV left. The size correction (after Kumagai and Oba) uses a static permittivity of 8.5 to 10.9 by axis. Of two sites it is on the one that is lowest at a charge of +1, by 0.04 eV in PBEsol. Its other charges were started only there, and on another site its levels may differ.", "VASP then ran DD-RSH-CAM on three of the defect's structures and on the perfect cell, with the atoms held. Those are the states that were stable in r²SCAN or might become so, and the hybrid hasn't tested any other charge. The valence-band top is the perfect cell's highest level, moved by r²SCAN's step from its k-point to the true top, and the gap of 3.5 eV is DD-RSH-CAM's by our DFT code. DD-RSH-CAM's share of exact exchange falls from 100% at short range to 18% at long range, which is the inverse of the crystal's electronic permittivity, and is half way between at 0.4 Å.", "As the Fermi level rises through the gap, the defect's charge goes from +1 to −1. (+1/−1) lies 2.20 eV above the valence-band top and 1.31 eV below the conduction-band bottom. It takes more than one electron at once, but there the charge 0 lies 0.00 eV higher, so near that a negative U isn't shown.", "Counting from the valence-band top, the study from r²SCAN's energies, in HSE06's gap of 2.9 eV, has (+1/−1) at 1.76 eV. That puts (+1/−1) 1.17 eV below HSE06's conduction-band bottom.", "At a charge of +1, it has 4 S at 2.34 to 2.45 Å, where Ga had 4 S at 2.20 to 2.33 Å. At a charge of −1, it has 4 S at 2.44 to 2.90 Å, where Ga had 4 S at 2.20 to 2.33 Å (of which 1 S is now 3.98 Å away), and lies 1.7 Å off the site."]}, "run_times": {"this_property": ["Our DFT code, r²SCAN DFPT permittivity and Born charges with their ground state (30 atoms, 50 k-points, further k-points of its own for the field's response): 99 s on 16 vCPUs (AMD EPYC).", "Our DFT code, RPA@r²SCAN dielectric matrix at one q-point with its ground state (30 atoms, 4 k-points, 2,750 empty bands, 100 eV screening cutoff): 4.2 min on 16 vCPUs (AMD EPYC).", "Our DFT code, DD-RSH-CAM single point (30 atoms, 32 k-points): 2.5 min on 32 vCPUs (AMD EPYC).", "Our DFT code, DD-RSH-CAM's screened stand-in single point with band energies (30 atoms, 32 k-points, bands at 2 k-points): 3.8 min on 32 vCPUs (AMD EPYC).", "Our DFT code, r²SCAN single point (30 atoms, 32 k-points): 25 s on 4 vCPUs (AMD EPYC).", "Our DFT code, HSE06 single point with band energies (30 atoms, 32 k-points, bands at 2 k-points): 3.2 min on 32 vCPUs (AMD EPYC).", "Our DFT code, r²SCAN single point with band energies (30 atoms, 50 k-points, bands at 4 k-points): 13 s on 16 vCPUs (AMD EPYC).", "Our DFT code, r²SCAN DFPT Γ-point phonons, permittivity and Born charges with their ground state (30 atoms, 50 k-points, further k-points of its own for the field's response): 4.8 min on 16 vCPUs (AMD EPYC).", "pydefect, finite-size charge corrections, 14 runs: 2 to 3 s each on 4 vCPUs, summing to 33 s.", "Its runs, timed or not, include those on the perfect crystal, and the semilocal search for the defect's structures."]}}